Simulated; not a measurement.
{"formula": "PrCrB4", "space_group": "Pbam", "property": "surface energy and work function", "of": {"face": "(1 0 0)", "termination": "B, with B at 0.49 Å and PrCrB at 1.45 Å beneath it as cut"}, "method": {"name": "r²SCAN on a slab", "program": "our DFT code", "known_error": "In our r²SCAN tests on four faces of Fe and Ni, work functions were 0.25 to 1.0 eV too low, and Fe's mean surface energy matched measurement; other magnets' are untested."}, "notes": ["The slab was started in the crystal's magnetic order, and no other was tried at the face.", "The surface stress is rough: in our test on one face of a metal, it went from 0.8 to 1.9 N/m with the mesh and the thickness.", "The moments are sizes, for each element's outermost atoms, however deep those lie. Each is within a sphere whose radius is about 0.4 of its atom's shortest bond, so a change in that bond at the face changes the value by that alone.", "The cut isn't flat, but goes round some atoms.", "The cut breaks 47.3 Pr–B (2.73 to 2.83 Å), 14.2 Pr–Cr (3.14 to 3.17 Å), 9.5 B–B (1.91 to 1.96 Å) and 4.7 Pr–Pr (3.82 Å) bonds per nm², for the two new faces together.", "The slab is bare and stoichiometric. A learned potential (PET-OMat) chose its cut and starting positions, from which r²SCAN relaxed it. A reconstruction may have been missed, and no other thickness was tried.", "The remaining notes are on the crystal's structure and ground state.", "Pr is calculated as trivalent, with its 4f electrons held in the core, so their moment and levels are left out. Its PAW file is pslibrary's, regenerated with an added f projector that was set by agreement with VASP.", "r²SCAN can give a metal moments that are too large, or that the real one lacks, and can choose the wrong order."], "structure": {"cell": {"a": 6.087, "b": 11.78, "c": 3.59}, "sites": [["Pr", "4g", 0.1216, 0.1518, 0], ["Cr", "4g", 0.124, 0.4181, 0], ["B", "4h", 0.0249, 0.6874, 0.5], ["B", "4h", 0.1108, 0.5449, 0.5], ["B", "4h", 0.1431, 0.9671, 0.5], ["B", "4h", 0.2242, 0.8178, 0.5]], "relaxed_in": "r²SCAN", "starting_structure": "a calculated one from the Materials Project", "slab": {"atoms": 48, "thickness_A": 12.2, "surface_cell": {"a": 3.59, "b": 11.78, "gamma": 90.0}}}, "values": {"surface_energy_J_per_m2": 2.48, "work_function_eV": 3.99, "tensile_surface_stress_averaged_over_directions_N_per_m": 1.1, "outer_atoms_move_out_from_slab_middle_A": {"B": -0.41}, "moment_within_spheres_of_topmost_atoms_μB": {"Cr": 1.5}, "their_moment_within_spheres_in_the_crystal_μB": {"Cr": 1.88}}, "ground_state": {"method": "r²SCAN", "program": "our DFT code", "energy_above_hull_meV_per_atom": 0, "magnetic_order_without_4f_moments": "antiferromagnetic"}, "run_times": {"this_property": ["The learned potential PET-OMat, first guess at the structure, which DFT may not use (24 atoms): 9 s on 4 vCPUs (Intel Xeon).", "The learned potential PET-OMat, screening and relaxations of candidate slabs, 4 runs: from 77 s (at most 96 atoms, 1 face) to 3.4 min (at most 96 atoms, 12 faces) on 16 vCPUs (Intel Xeon), summing to 8.8 min.", "Our DFT code, r²SCAN relaxation in a fixed cell, 3 runs (spin-polarised, cell with vacuum): from 2.6 min (24 atoms, 66 k-points, 8 steps) to 12 min (48 atoms, 33 k-points, 14 steps) on 16 vCPUs (Intel Xeon), summing to 17 min.", "Our DFT code, r²SCAN single point, 6 runs (spin-polarised): from 64 s (24 atoms, 144 k-points, cell with vacuum) to 4.8 min (48 atoms, 80 k-points, cell with vacuum) on 16 vCPUs (Intel Xeon), summing to 16 min.", "Together these used 11 vCPU-hours.", "These runs were for 3 cuts of its faces together."]}}